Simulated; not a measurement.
{"formula": "CuGa4AlTe8", "space_group": "P-42m", "property": "surface energy and band edges", "of": {"face": "(0 0 1)", "termination": "half a plane of Cu, with 2 Te at 1.35 Å beneath it as cut"}, "method": {"name": "r²SCAN+rVV10 on a slab, with HSE06 for the band edges that are marked so", "program": "dft", "known_error": "In our tests on ten faces, ionisation energies were on average 0.4 eV off in HSE06 and 0.8 in r²SCAN, and up to 1.1 and 1.7 too low (MgO), and seven faces' affinities 0.3 and 0.4 eV off on average, and up to 0.9 and 1.2; the surface energy is untested."}, "notes": ["The cut leaves half of one plane on each side, and a face that ends in a whole plane can have very different values.", "The cut breaks 5.7 Cu–Te (2.56 Å) bonds per nm², for the two new faces together.", "The slab is bare and stoichiometric. A learned potential (PET-OMat) chose its cut and starting positions, from which r²SCAN+rVV10 relaxed it, with its middle held. A reconstruction may have been missed.", "The remaining notes are on the crystal's structure and ground state.", "The ground state's two gaps alone don't show whether spin–orbit coupling has inverted the bands.", "r²SCAN+rVV10 puts Cu's and Ag's filled d levels too high, so such a compound's gap is typically 0.6 to 1.1 eV too narrow, and can close.", "With spin–orbit coupling a gap in r²SCAN+rVV10 is usually too narrow, unless the bands are inverted, so it needn't be nearer the real one than the gap without."], "caution": "Some of these results are doubtful; see the notes after them.", "structure": {"cell": {"a": 5.908, "c": 11.949}, "sites": [["Cu", "1a", 0, 0, 0], ["Ga", "4m", 0, 0.5, 0.2434], ["Al", "1b", 0.5, 0.5, 0.5], ["Te", "4n", 0.2321, 0.2321, 0.3837], ["Te", "4n", 0.261, 0.261, 0.887]], "relaxed_in": "r²SCAN+rVV10", "starting_structure": "a calculated one, made by putting other elements into a structure from the Materials Project or the Crystallography Open Database and relaxing it with the learned potential PET-OMat", "slab": {"atoms": 56, "thickness_A": 23.9, "surface_cell": {"a": 5.91, "b": 11.82, "gamma": 90.0}}}, "values": {"surface_energy_J_per_m2": 0.37, "ionisation_energy_eV": 5.0, "electron_affinity_eV": 4.49, "ionisation_energy_hse06_eV": 5.28, "electron_affinity_hse06_eV": 4.32, "gap_at_face_eV": 0.51, "tensile_surface_stress_averaged_over_directions_N_per_m": 0.1, "outer_atoms_move_out_from_slab_middle_A": {"Cu": -1.2}}, "ground_state": {"method": "r²SCAN+rVV10", "program": "dft", "energy_above_hull_meV_per_atom": 8, "magnetic_order": "none"}, "notes_on_the_results": {"notes": ["Relaxing moves Cu atoms by up to 1.2 Å, so the values are of a face that has rearranged, and may no longer end as it was cut.", "The values leave out spin–orbit coupling, which takes the crystal's gap from 0.51 to 0.33 eV, and can move both band edges. If it inverts the bands, the real face may have states that cross the gap."]}, "run_times": {"this_property": ["The learned potential PET-OMat, first guess at the structure, which DFT may not use (14 atoms): 11 s on 4 vCPUs (Intel Xeon).", "The learned potential PET-OMat, screening and relaxations of candidate slabs, 3 runs (at most 128 atoms): from 79 s (1 face) to 8.8 min (12 faces) on 16 vCPUs (AMD EPYC), summing to 11 min.", "r²SCAN+rVV10 relaxation in a fixed cell, 7 runs (cell with vacuum): from 31 s (28 atoms, 8 k-points, 5 steps) to 3.2 min (70 atoms, 21 k-points, 4 steps) on 16 vCPUs, summing to 11 min.", "r²SCAN+rVV10 single point, 12 runs: from 10 s (28 atoms, 6 k-points, cell with vacuum) to 8.6 min (70 atoms, 40 k-points, cell with vacuum) on 16 vCPUs, summing to 27 min.", "r²SCAN+rVV10 single point, 3 runs: from 65 s (14 atoms, 80 k-points) to 82 s (14 atoms, 105 k-points) on 4 vCPUs (Intel Xeon), summing to 3.6 min.", "r²SCAN+rVV10 single point with band energies, 3 runs (cell with vacuum): from 2.4 min (42 atoms, 15 k-points, bands at 18 k-points) to 11 min (70 atoms, 40 k-points, bands at 22 k-points) on 16 vCPUs (Intel Xeon), summing to 17 min.", "r²SCAN+rVV10 single point with band energies (14 atoms, 75 k-points, bands at 1 k-point): 39 s on 4 vCPUs (Intel Xeon).", "HSE06 single point with band energies (14 atoms, 75 k-points, bands at 4 k-points): 89 s on 16 vCPUs (Intel Xeon).", "HSE06 single point, 4 runs: from 37 s (14 atoms, 75 k-points) to 23 min (42 atoms, 8 k-points, cell with vacuum) on 16 vCPUs, summing to 28 min.", "Together these used 26 vCPU-hours.", "These runs were for 3 cuts of its faces together."]}}